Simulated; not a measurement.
{"formula": "FeCo3", "space_group": "Immm", "property": "optical response and colour of a metal", "method": {"name": "r²SCAN", "program": "dft", "known_error": "In our tests on 21 metals, its reflectance near 633 nm missed the measured one by 4 percentage points in the median, but by 19 to 28 in copper, TiN and AuAl₂, and in an earlier test by 38 in VN."}, "notes": ["The spectrum is that of independent particles, without local fields or spin–orbit coupling. The free electrons' damping isn't calculated, but taken as 0.1 eV. The transitions between bands are smeared by 0.1 eV, and their lifetimes, which would smooth peaks and dips, are left out.", "A reflectance is a flat surface's at normal incidence, and the colour is that of its mirror reflection in daylight. They and ε are means over polarisations. The film is free-standing and has that mean ε, and the sunlight is AM1.5G. The sphere is far smaller than the wavelength, and a value for a range is a mean over photon energy. The dip is the lowest clear local minimum from 390 to 750 nm, and its place is only rough.", "These are the figures of the magnetic order that is given, and can change much with that order. The plasma energy and colour can be far off if the moments are false.", "The lowest plasmon is taken as the first energy at which ε₁ rises through zero with an ε₂ under 2, or under 5 if that zero is sharp. The strongest peak of energy loss can lie far higher. Over 8 eV ε₁ often grazes zero, so the plasmon can be many eV wide, and another zero could have counted. Its energy hasn't been tested against measurement.", "The remaining notes are on the crystal's structure and ground state.", "r²SCAN puts the magnetic metals Cr, Fe and Co too low in energy beside many of their compounds, so one that has been made can seem unstable, most of all where that element is among its competing phases.", "r²SCAN can give a metal moments that are too large, or that the real one lacks, and can choose the wrong order."], "structure": {"cell": {"a": 2.818, "b": 3.986, "c": 15.923}, "sites": [["Fe", "4i", 0, 0, 0.1258], ["Co", "2b", 0, 0.5, 0.5], ["Co", "2d", 0.5, 0, 0.5], ["Co", "4i", 0, 0, 0.376], ["Co", "4j", 0.5, 0, 0.2492]], "relaxed_in": "r²SCAN", "starting_structure": "a calculated one from the Alexandria database"}, "values": {"unscreened_plasma_energy_of_free_electrons_eV": 7.53, "least_unscreened_plasma_energy_over_polarisations_eV": 7.14, "polarisation_of_plasmon_and_onset": "none, as they are those of the mean ε", "lowest_plasmon_eV": 15.58, "interband_onset_eV": null, "reflectance_percent": {"450 nm": 52, "550 nm": 51, "633 nm": 50, "650 nm": 51}, "permittivity_at_633_nm": {"ε1": -1.1, "ε2": 14}, "dip_in_reflectance": {"wavelength_nm": 620, "reflectance_percent": 50}, "interband_ε2": {"0.5 eV": 45, "0.75 eV": 22, "1 eV": 16, "1.25 eV": 11, "1.5 eV": 9.7, "2 eV": 14, "3 eV": 19, "5 eV": 4.4}, "plasmonic_quality_−ε1/ε2_at_633_nm": 0.07, "colour_CIELAB": {"L*": 76, "a*": 0, "b*": -2, "C*": 2}, "sunlight_absorbed_by_an_opaque_piece_percent": 32, "daylight_through_a_10_nm_film_percent": 27, "width_of_hyperbolic_range_eV": 0.0, "absorption_of_a_small_sphere_in_water_um2_per_um3": {"400 to 700 nm": 15, "700 to 1350 nm": 5.6}, "mean_interband_ε2_from_800_to_2500_nm": 19}, "ground_state": {"method": "r²SCAN", "program": "dft", "energy_above_hull_meV_per_atom": 9, "magnetic_order": "ferromagnetic"}, "notes_on_the_results": {"notes": ["The free electrons' plasma energy is 7.53 eV (7.6 along a, 7.8 along b and 7.1 along c). The mean ε₁ first rises through zero at 2.07 eV, but with an ε₂ of 16 that is too damped to count as a plasmon. The lowest zero that is sharp, or has little loss, is the plasmon at 15.58 eV. By axis, the lowest plasmons are: none under 8 eV (a zero at 2.75 eV is too damped) along a, 6.72 eV (a zero at 1.97 eV is too damped) along b and none under 8 eV (a zero at 2.19 eV is too damped) along c.", "Up to 8 eV, the mean ε₂ of the transitions between bands has local peaks of 19 at 3.0 eV and 7.9 at 7.3 eV. It is already over 1 at 0.3 eV, the lowest energy that is looked at, so no onset is given. A clear window, in which it stays under 1 just above the plasmon, is looked for only where the plasmon lies under 5 eV.", "At 633 nm, depending on the polarisation, it reflects 50% along a, 48% along b and 51% along c, a contrast of 3 points.", "The absorption of a small sphere of it in water has no strong, clear peak between 0.5 and 5 eV, but rises to 110 μm² per μm³ by 5 eV. The sphere's plasmon needs ε₁ near −3.5 and a small ε₂.", "From 1.97 eV to 2.74 eV, ε₁ is negative for one polarisation and positive for another, and that is the widest of several such stretches. But to count as hyperbolic it has to be larger in size than ε₂ in both, and no such range is 0.05 eV wide. Within that stretch it comes nearest at 2.06 eV, where ε is −0.17 + 16i along a, 0.73 + 15i along b and −0.68 + 15i along c."]}, "run_times": {"this_property": ["r²SCAN single point with independent-particle optics (8 atoms, 1,200 k-points, 300-point k-mesh for the optics, 148 bands, k·p interpolation between the k-points, spin-polarised): 2.0 min on 16 vCPUs (AMD EPYC)."]}}